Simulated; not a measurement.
{"material": "amorphous Y₀.₇Sm₀.₃O₁.₅ on GaAs", "family": "amorphous insulators on silicon, germanium and other cubic channels", "design": {"channel": "GaAs", "host": "Y", "guest": "Sm", "share": 0.3, "nitrogen": 0}, "what": "one periodic stack of amorphous Y₀.₇Sm₀.₃O₁.₅ and GaAs(001), with two interfaces", "formula": "Ga48Sm15Y35As40O87", "method": "A stack is periodic, with two abrupt interfaces on GaAs(001), and has no native oxide, interlayer, hydrogen or fixed charge. Both of the channel's faces end in Ga. The insulator has just enough extra anions to take the electrons of the faces' cut bonds. The insulator was melted and quenched between the faces by the learned potential PET-MAD, with every mass set to 25 u, under restraints that keep the channel whole, its back bonds free of anions, the anions apart and the film unpolarised. Then r²SCAN relaxed it for up to about eight steps at one k-point, with the channel's inner planes held, and lined up the two sides by the potentials at their atoms. The insulator's edges are medians over 6 cells of the glass alone, which PET-MAD quenched and r²SCAN relaxed. They are from PBE0 with 1/ε∞ of exact exchange, in one snapshot of PET-MAD's zero-point and 300 K vibrations. The channel's edges are HSE06's at r²SCAN's lattice, with the valence edge raised as spin–orbit coupling raises r²SCAN's. The code is our DFT code, but for the channel's lattice and spin–orbit shift and the glass's ε∞, which are VASP's.", "check_against_measurements": {"summary": "This method failed its check, against internal photoemission from one group on 12 channels and photoemission from seven groups on silicon. Between channels, a change in the insulator's conduction edge over the channel's valence edge was 0.68 eV off (root mean square), where 0.5 was allowed and predicting no change gives 0.70. A change of insulator was 0.69 eV off for electrons, against 0.64, and 0.87 for holes, against 0.92. Without silica, both were about twice as far off as predicting no change. Against internal photoemission, the conduction edges of insulators other than silica lay 0.5 eV too low on silicon, on average, and 0.5 eV too high on germanium. Barriers for holes were 0.7 eV too high on average, and Al₂O₃'s and HfO₂'s on silicon 0.9 to 2.3 eV too high. Nine of the alloy channels weren't compared, SiGe among them. The channel's gap, which the barrier for electrons subtracts, is unchecked, as are the density, the permittivity and the bonds.", "properties": {}}, "known_limit": "Where our DFT code holds a lanthanide's 4f shell in the core, it uses pslibrary's PAW files with an added f projector. That projector was set by agreement with VASP, so a repeat in VASP isn't wholly independent.", "caveats": ["The potential feels no long-range field, and it sets where the ions near the interface end up, and so the interface's dipole. Melting eight pairs again in r²SCAN moved their mean barriers by up to 0.7 eV, and the standard errors leave that out.", "A stack has a gap if r²SCAN gives it over 0.3 eV at its one k-point. The others are averaged in, and the mean is unsound if they are the majority.", "The learned potential treated Sm as Y. DFT has Sm with its 4f shell in the core, so the edges leave out any 4f levels.", "By our own rule, a cell is partly crystallised if its cations' strongest Bragg peak is over half a perfect crystal's. Glassy ones have 0.15 to 0.4 of it, and some lie between.", "The hybrid's gaps of these glasses can miss those of real films by about 2 eV either way. Silica's is 9.9 eV against a measured 8.9 (Afanas'ev and Stesmans, 2000)."], "this_stack": {"electron_barrier_ev": 1.896, "hole_barrier_ev": 2.449, "r2scan_gap_at_one_k_point_ev": 1.736}, "mean_of_all_stacks": {"electron_barrier_ev": 1.853, "hole_barrier_ev": 2.492, "percent_with_a_gap": 100.0}, "partly_crystallised": false, "strongest_bragg_peak_of_the_cations": 0.249, "mean_atom_of_the_channel_faces": {"bonds_to_insulator_anions": 2.0, "bonds_to_insulator_cations": 0.0, "bonds_along_the_face": 0.0, "share_with_under_four_bonds": 0.0}, "largest_force_left_ev_angstrom": 0.101, "quench_ps": 13.8, "structure_from_learned_potential": {"lattice_angstrom": [[11.336, 0.0, 0.0], [0.0, 11.336, 0.0], [0.0, 0.0, 32.283]], "sites_fractional": [["Ga", 0.9846, 0.0013, 0.4439], ["Ga", 0.281, 0.2748, 0.4396], ["Ga", 0.051, 0.5269, 0.4425], ["Ga", 0.2238, 0.7691, 0.4294], ["Ga", 0.5162, 0.023, 0.4521], ["Ga", 0.7141, 0.2602, 0.4391], ["Ga", 0.4543, 0.5243, 0.4425], ["Ga", 0.7901, 0.7723, 0.4422], ["As", 0.1362, 0.3786, 0.3958], ["As", 0.3846, 0.1238, 0.3991], ["As", 0.1059, 0.8988, 0.3907], ["As", 0.3615, 0.6429, 0.3906], ["As", 0.6088, 0.4022, 0.3985], ["As", 0.8686, 0.1414, 0.4004], ["As", 0.6276, 0.8779, 0.4045], ["As", 0.8897, 0.6254, 0.3983], ["Ga", 0.0014, 0.2537, 0.3532], ["Ga", 0.2549, 0.0073, 0.3516], ["Ga", 0.9983, 0.7511, 0.3502], ["Ga", 0.2519, 0.5013, 0.3494], ["Ga", 0.503, 0.2559, 0.3531], ["Ga", 0.7492, 0.0033, 0.3551], ["Ga", 0.5068, 0.7575, 0.3529], ["Ga", 0.7536, 0.5054, 0.3535], ["As", 0.125, 0.125, 0.3073], ["As", 0.375, 0.375, 0.3073], ["As", 0.125, 0.625, 0.3073], ["As", 0.375, 0.875, 0.3073], ["As", 0.625, 0.125, 0.3073], ["As", 0.875, 0.375, 0.3073], ["As", 0.625, 0.625, 0.3073], ["As", 0.875, 0.875, 0.3073], ["Ga", 0.0, 0.0, 0.2634], ["Ga", 0.25, 0.25, 0.2634], ["Ga", 0.0, 0.5, 0.2634], ["Ga", 0.25, 0.75, 0.2634], ["Ga", 0.5, 0.0, 0.2634], ["Ga", 0.75, 0.25, 0.2634], ["Ga", 0.5, 0.5, 0.2634], ["Ga", 0.75, 0.75, 0.2634], ["As", 0.125, 0.375, 0.2195], ["As", 0.375, 0.125, 0.2195], ["As", 0.125, 0.875, 0.2195], ["As", 0.375, 0.625, 0.2195], ["As", 0.625, 0.375, 0.2195], ["As", 0.875, 0.125, 0.2195], ["As", 0.625, 0.875, 0.2195], ["As", 0.875, 0.625, 0.2195], ["Ga", 0.0, 0.25, 0.1756], ["Ga", 0.25, 0.0, 0.1756], ["Ga", 0.0, 0.75, 0.1756], ["Ga", 0.25, 0.5, 0.1756], ["Ga", 0.5, 0.25, 0.1756], ["Ga", 0.75, 0.0, 0.1756], ["Ga", 0.5, 0.75, 0.1756], ["Ga", 0.75, 0.5, 0.1756], ["As", 0.125, 0.125, 0.1317], ["As", 0.375, 0.375, 0.1317], ["As", 0.125, 0.625, 0.1317], ["As", 0.375, 0.875, 0.1317], ["As", 0.625, 0.125, 0.1317], ["As", 0.875, 0.375, 0.1317], ["As", 0.625, 0.625, 0.1317], ["As", 0.875, 0.875, 0.1317], ["Ga", 0.0004, 0.0008, 0.0863], ["Ga", 0.2548, 0.2477, 0.089], ["Ga", 0.0022, 0.4932, 0.0902], ["Ga", 0.2519, 0.7536, 0.0857], ["Ga", 0.5012, 0.998, 0.087], ["Ga", 0.7529, 0.2517, 0.0887], ["Ga", 0.4983, 0.5023, 0.0861], ["Ga", 0.7593, 0.7415, 0.0892], ["As", 0.1269, 0.37, 0.0477], ["As", 0.3772, 0.1277, 0.042], ["As", 0.1194, 0.8711, 0.0397], ["As", 0.3858, 0.6399, 0.0387], ["As", 0.6219, 0.3673, 0.0449], ["As", 0.8846, 0.1398, 0.0427], ["As", 0.6394, 0.8697, 0.046], ["As", 0.8723, 0.6031, 0.0459], ["Ga", 0.0405, 0.2379, 0.9944], ["Ga", 0.2458, 0.0109, 0.9995], ["Ga", 0.0038, 0.7077, 0.0021], ["Ga", 0.2346, 0.509, 0.0067], ["Ga", 0.5193, 0.2344, 0.9966], ["Ga", 0.7408, 0.0176, 0.0059], ["Ga", 0.5617, 0.7353, 0.9945], ["Ga", 0.7442, 0.4838, 0.9988], ["Y", 0.2526, 0.2735, 0.9342], ["Y", 0.7701, 0.9797, 0.5986], ["O", 0.2441, 0.0448, 0.7523], ["O", 0.9236, 0.3588, 0.7217], ["O", 0.4756, 0.8673, 0.6487], ["Y", 0.728, 0.5241, 0.8375], ["Y", 0.5925, 0.7076, 0.528], ["Y", 0.4752, 0.9629, 0.7052], ["O", 0.1317, 0.0871, 0.6491], ["Sm", 0.2337, 0.3498, 0.8367], ["Sm", 0.2438, 0.0071, 0.8894], ["O", 0.1883, 0.3036, 0.6885], ["Y", 0.0945, 0.4893, 0.6841], ["Sm", 0.8263, 0.5111, 0.5161], ["O", 0.6406, 0.8418, 0.5756], ["O", 0.7296, 0.5328, 0.7685], ["O", 0.4006, 0.1386, 0.6886], ["O", 0.2581, 0.2153, 0.4924], ["O", 0.7624, 0.6012, 0.6383], ["Y", 0.9491, 0.9177, 0.9289], ["O", 0.6407, 0.0496, 0.7044], ["O", 0.6971, 0.3512, 0.6363], ["Y", 0.583, 0.2112, 0.6675], ["Y", 0.8469, 0.2715, 0.6071], ["Sm", 0.126, 0.9542, 0.5969], ["O", 0.1523, 0.8512, 0.5377], ["O", 0.2472, 0.5531, 0.556], ["O", 0.8256, 0.036, 0.9582], ["Sm", 0.7416, 0.7004, 0.918], ["O", 0.6273, 0.1394, 0.463], ["Y", 0.7819, 0.2053, 0.8403], ["Y", 0.9503, 0.4076, 0.8999], ["O", 0.871, 0.23, 0.8961], ["Y", 0.6164, 0.1742, 0.531], ["Y", 0.9884, 0.4164, 0.7798], ["O", 0.051, 0.0733, 0.4897], ["O", 0.8728, 0.3782, 0.8312], ["O", 0.1361, 0.6257, 0.981], ["O", 0.4035, 0.7689, 0.5627], ["Sm", 0.5189, 0.9868, 0.9208], ["O", 0.0689, 0.3342, 0.9497], ["Y", 0.2873, 0.6746, 0.6203], ["O", 0.1257, 0.2744, 0.7836], ["O", 0.4608, 0.836, 0.7582], ["O", 0.2037, 0.3194, 0.5803], ["O", 0.3599, 0.4056, 0.4622], ["Y", 0.0631, 0.0884, 0.7924], ["Sm", 0.8227, 0.9651, 0.7035], ["O", 0.6658, 0.7397, 0.8296], ["O", 0.4589, 0.6203, 0.4887], ["Y", 0.2548, 0.0221, 0.506], ["O", 0.3985, 0.2652, 0.8055], ["Sm", 0.4669, 0.704, 0.8532], ["O", 0.596, 0.0938, 0.5975], ["Y", 0.2604, 0.7515, 0.9493], ["O", 0.9025, 0.7629, 0.9622], ["Sm", 0.1464, 0.9388, 0.6981], ["O", 0.9964, 0.0581, 0.7289], ["O", 0.7624, 0.3172, 0.4905], ["Y", 0.6153, 0.7255, 0.6399], ["O", 0.4422, 0.3338, 0.6389], ["O", 0.4055, 0.9086, 0.8661], ["O", 0.8537, 0.5737, 0.8872], ["O", 0.0957, 0.602, 0.6286], ["O", 0.6302, 0.3434, 0.8343], ["Y", 0.5703, 0.4403, 0.5946], ["O", 0.9725, 0.7455, 0.8137], ["O", 0.4727, 0.5864, 0.6235], ["O", 0.1827, 0.2035, 0.8743], ["O", 0.8105, 0.1417, 0.5532], ["Sm", 0.1081, 0.684, 0.8535], ["O", 0.7646, 0.854, 0.652], ["O", 0.1008, 0.4869, 0.8553], ["O", 0.9941, 0.3637, 0.6377], ["Sm", 0.7366, 0.2142, 0.9409], ["O", 0.9164, 0.3673, 0.5552], ["Y", 0.9721, 0.7903, 0.5252], ["O", 0.1574, 0.967, 0.832], ["Y", 0.2768, 0.2165, 0.6302], ["O", 0.8227, 0.8572, 0.8887], ["Y", 0.2969, 0.8922, 0.7933], ["O", 0.3653, 0.6491, 0.911], ["Y", 0.2911, 0.6224, 0.7558], ["Y", 0.9895, 0.7254, 0.7447], ["Sm", 0.2872, 0.7046, 0.5147], ["Sm", 0.8209, 0.8622, 0.8212], ["O", 0.4842, 0.5907, 0.7952], ["Y", 0.0082, 0.2106, 0.6849], ["Y", 0.4894, 0.2431, 0.8677], ["O", 0.2815, 0.592, 0.6854], ["O", 0.1468, 0.1173, 0.9713], ["Y", 0.4735, 0.4935, 0.9313], ["O", 0.9312, 0.5995, 0.6977], ["O", 0.2756, 0.7071, 0.8218], ["O", 0.5885, 0.3587, 0.7145], ["O", 0.2891, 0.0496, 0.5759], ["O", 0.6074, 0.097, 0.981], ["O", 0.1287, 0.8298, 0.9083], ["O", 0.6394, 0.5976, 0.9752], ["Y", 0.5306, 0.4073, 0.777], ["O", 0.8106, 0.3939, 0.9585], ["O", 0.2083, 0.8439, 0.64], ["Y", 0.9188, 0.7133, 0.6378], ["O", 0.3576, 0.4324, 0.745], ["O", 0.9833, 0.8411, 0.6893], ["O", 0.7638, 0.6962, 0.4924], ["O", 0.5897, 0.6184, 0.7006], ["O", 0.878, 0.0549, 0.8141], ["O", 0.5785, 0.8129, 0.9442], ["Y", 0.0716, 0.4722, 0.5786], ["Y", 0.4448, 0.4832, 0.683], ["O", 0.3264, 0.9315, 0.9574], ["O", 0.1372, 0.6575, 0.4642], ["Y", 0.6236, 0.7072, 0.7609], ["O", 0.9506, 0.6198, 0.5529], ["O", 0.638, 0.1232, 0.8855], ["O", 0.899, 0.8774, 0.4667], ["O", 0.9388, 0.8772, 0.585], ["O", 0.5018, 0.3207, 0.5473], ["O", 0.3007, 0.8592, 0.4689], ["O", 0.9933, 0.4338, 0.4839], ["O", 0.1827, 0.798, 0.7461], ["O", 0.7939, 0.8237, 0.7531], ["O", 0.3865, 0.1293, 0.9136], ["Y", 0.4634, 0.9445, 0.5847], ["Sm", 0.9365, 0.2406, 0.5054], ["O", 0.326, 0.4223, 0.9717], ["Y", 0.3228, 0.3693, 0.5303], ["O", 0.6631, 0.5481, 0.5508], ["Y", 0.762, 0.4881, 0.6959], ["O", 0.366, 0.3806, 0.8875], ["O", 0.1069, 0.5555, 0.7565], ["O", 0.8548, 0.1142, 0.6494], ["Sm", 0.2978, 0.2358, 0.7398], ["O", 0.5507, 0.309, 0.9457], ["O", 0.4739, 0.0206, 0.5091], ["O", 0.5944, 0.579, 0.8867]]}, "structure_after_r2scan": {"lattice_angstrom": [[11.336, 0.0, 0.0], [0.0, 11.336, 0.0], [0.0, 0.0, 32.283]], "sites_fractional": [["Ga", 0.986, 0.9917, 0.4402], ["Ga", 0.2788, 0.27, 0.4373], ["Ga", 0.0493, 0.5195, 0.4401], ["Ga", 0.2226, 0.7639, 0.4261], ["Ga", 0.5137, 0.0147, 0.449], ["Ga", 0.7126, 0.249, 0.4363], ["Ga", 0.4555, 0.516, 0.4405], ["Ga", 0.7845, 0.7677, 0.4397], ["As", 0.1349, 0.374, 0.3937], ["As", 0.3834, 0.1203, 0.3973], ["As", 0.1059, 0.8936, 0.3876], ["As", 0.3617, 0.6372, 0.3892], ["As", 0.6077, 0.3957, 0.3973], ["As", 0.8688, 0.1357, 0.3984], ["As", 0.6254, 0.8737, 0.4021], ["As", 0.8851, 0.6189, 0.3975], ["Ga", 0.9998, 0.2513, 0.3523], ["Ga", 0.2545, 0.006, 0.3507], ["Ga", 0.9944, 0.746, 0.3498], ["Ga", 0.2501, 0.4988, 0.3487], ["Ga", 0.5009, 0.2528, 0.3523], ["Ga", 0.7479, 0.0001, 0.3542], ["Ga", 0.5049, 0.7547, 0.3522], ["Ga", 0.7508, 0.5018, 0.3529], ["As", 0.125, 0.125, 0.3073], ["As", 0.375, 0.375, 0.3073], ["As", 0.125, 0.625, 0.3073], ["As", 0.375, 0.875, 0.3073], ["As", 0.625, 0.125, 0.3073], ["As", 0.875, 0.375, 0.3073], ["As", 0.625, 0.625, 0.3073], ["As", 0.875, 0.875, 0.3073], ["Ga", 0.0, 0.0, 0.2634], ["Ga", 0.25, 0.25, 0.2634], ["Ga", 0.0, 0.5, 0.2634], ["Ga", 0.25, 0.75, 0.2634], ["Ga", 0.5, 0.0, 0.2634], ["Ga", 0.75, 0.25, 0.2634], ["Ga", 0.5, 0.5, 0.2634], ["Ga", 0.75, 0.75, 0.2634], ["As", 0.125, 0.375, 0.2195], ["As", 0.375, 0.125, 0.2195], ["As", 0.125, 0.875, 0.2195], ["As", 0.375, 0.625, 0.2195], ["As", 0.625, 0.375, 0.2195], ["As", 0.875, 0.125, 0.2195], ["As", 0.625, 0.875, 0.2195], ["As", 0.875, 0.625, 0.2195], ["Ga", 0.0, 0.25, 0.1756], ["Ga", 0.25, 0.0, 0.1756], ["Ga", 0.0, 0.75, 0.1756], ["Ga", 0.25, 0.5, 0.1756], ["Ga", 0.5, 0.25, 0.1756], ["Ga", 0.75, 0.0, 0.1756], ["Ga", 0.5, 0.75, 0.1756], ["Ga", 0.75, 0.5, 0.1756], ["As", 0.125, 0.125, 0.1317], ["As", 0.375, 0.375, 0.1317], ["As", 0.125, 0.625, 0.1317], ["As", 0.375, 0.875, 0.1317], ["As", 0.625, 0.125, 0.1317], ["As", 0.875, 0.375, 0.1317], ["As", 0.625, 0.625, 0.1317], ["As", 0.875, 0.875, 0.1317], ["Ga", 0.9995, 0.0003, 0.0861], ["Ga", 0.2534, 0.2478, 0.0888], ["Ga", 0.0018, 0.4923, 0.0901], ["Ga", 0.2516, 0.7524, 0.0854], ["Ga", 0.5003, 0.9969, 0.0868], ["Ga", 0.7533, 0.2508, 0.0886], ["Ga", 0.4992, 0.5003, 0.0863], ["Ga", 0.7579, 0.7416, 0.089], ["As", 0.122, 0.3652, 0.0471], ["As", 0.372, 0.1233, 0.0421], ["As", 0.1157, 0.8673, 0.0395], ["As", 0.3821, 0.6323, 0.0388], ["As", 0.6185, 0.3613, 0.0448], ["As", 0.8813, 0.1368, 0.0418], ["As", 0.6313, 0.8622, 0.0456], ["As", 0.8679, 0.5993, 0.0464], ["Ga", 0.0391, 0.2311, 0.9931], ["Ga", 0.2417, 0.006, 0.9986], ["Ga", 0.0047, 0.6986, 0.0031], ["Ga", 0.2319, 0.5008, 0.0057], ["Ga", 0.5117, 0.2274, 0.9968], ["Ga", 0.7334, 0.0104, 0.0074], ["Ga", 0.5521, 0.7239, 0.9944], ["Ga", 0.7404, 0.4785, 0.9991], ["Y", 0.2437, 0.269, 0.9302], ["Y", 0.7658, 0.965, 0.5967], ["O", 0.29, 0.0068, 0.7434], ["O", 0.9081, 0.3342, 0.7147], ["O", 0.471, 0.8531, 0.6509], ["Y", 0.7202, 0.5084, 0.8338], ["Y", 0.5887, 0.7034, 0.5269], ["Y", 0.4687, 0.952, 0.7075], ["O", 0.1357, 0.0741, 0.6469], ["Sm", 0.2229, 0.3438, 0.8305], ["Sm", 0.2338, 0.9981, 0.8863], ["O", 0.189, 0.2912, 0.6835], ["Y", 0.0911, 0.471, 0.679], ["Sm", 0.8198, 0.501, 0.5117], ["O", 0.6313, 0.8312, 0.5764], ["O", 0.7835, 0.5276, 0.7656], ["O", 0.4014, 0.1237, 0.6799], ["O", 0.255, 0.2062, 0.489], ["O", 0.7574, 0.587, 0.633], ["Y", 0.9456, 0.9049, 0.9324], ["O", 0.6355, 0.0405, 0.7037], ["O", 0.6973, 0.3364, 0.6327], ["Y", 0.5801, 0.1941, 0.663], ["Y", 0.847, 0.2557, 0.6042], ["Sm", 0.1163, 0.945, 0.5927], ["O", 0.1482, 0.8424, 0.532], ["O", 0.2506, 0.535, 0.5539], ["O", 0.8169, 0.0198, 0.9592], ["Sm", 0.7417, 0.6808, 0.9183], ["O", 0.6262, 0.1291, 0.4599], ["Y", 0.7751, 0.1895, 0.8408], ["Y", 0.9461, 0.3964, 0.8969], ["O", 0.8687, 0.2163, 0.8958], ["Y", 0.613, 0.1572, 0.5289], ["Y", 0.9518, 0.4099, 0.7721], ["O", 0.0557, 0.0577, 0.4859], ["O", 0.8697, 0.3572, 0.8291], ["O", 0.136, 0.6199, 0.9807], ["O", 0.3998, 0.7578, 0.5619], ["Sm", 0.5141, 0.9784, 0.922], ["O", 0.0622, 0.3257, 0.9481], ["Y", 0.2859, 0.6547, 0.6167], ["O", 0.1183, 0.2558, 0.7763], ["O", 0.4677, 0.8084, 0.758], ["O", 0.1992, 0.3019, 0.5755], ["O", 0.357, 0.4006, 0.4601], ["Y", 0.0494, 0.0803, 0.7921], ["Sm", 0.8216, 0.9535, 0.7027], ["O", 0.6681, 0.7251, 0.8291], ["O", 0.463, 0.6164, 0.485], ["Y", 0.2571, 0.0115, 0.5031], ["O", 0.3968, 0.2436, 0.8032], ["Sm", 0.4689, 0.6875, 0.8519], ["O", 0.5921, 0.08, 0.5964], ["Y", 0.2598, 0.7448, 0.9494], ["O", 0.9034, 0.7448, 0.9619], ["Sm", 0.1537, 0.9141, 0.6949], ["O", 0.0098, 0.0418, 0.7272], ["O", 0.763, 0.3061, 0.4866], ["Y", 0.6123, 0.7133, 0.6397], ["O", 0.441, 0.3256, 0.6352], ["O", 0.3966, 0.895, 0.8623], ["O", 0.8522, 0.5617, 0.8806], ["O", 0.0941, 0.585, 0.6241], ["O", 0.6288, 0.3231, 0.8307], ["Y", 0.5706, 0.4298, 0.5924], ["O", 0.977, 0.7316, 0.8102], ["O", 0.473, 0.5744, 0.6227], ["O", 0.1699, 0.1949, 0.8696], ["O", 0.8072, 0.126, 0.551], ["Sm", 0.108, 0.671, 0.8544], ["O", 0.7631, 0.8393, 0.6499], ["O", 0.0984, 0.4747, 0.8596], ["O", 0.9957, 0.3458, 0.6334], ["Sm", 0.7357, 0.2096, 0.9434], ["O", 0.9106, 0.3569, 0.5529], ["Y", 0.9677, 0.779, 0.5202], ["O", 0.1558, 0.9546, 0.8247], ["Y", 0.278, 0.2026, 0.6264], ["O", 0.8256, 0.846, 0.8899], ["Y", 0.3005, 0.8686, 0.7916], ["O", 0.3573, 0.6374, 0.9104], ["Y", 0.2712, 0.6021, 0.7512], ["Y", 0.9754, 0.7019, 0.7416], ["Sm", 0.2841, 0.6921, 0.5113], ["Sm", 0.8234, 0.8473, 0.821], ["O", 0.5292, 0.5547, 0.7973], ["Y", 0.0115, 0.1928, 0.6818], ["Y", 0.4842, 0.2336, 0.8665], ["O", 0.2766, 0.5721, 0.6818], ["O", 0.1434, 0.1116, 0.9699], ["Y", 0.4679, 0.4826, 0.9312], ["O", 0.9292, 0.579, 0.691], ["O", 0.2807, 0.6762, 0.8175], ["O", 0.5859, 0.3425, 0.7115], ["O", 0.2897, 0.0385, 0.5726], ["O", 0.5991, 0.0882, 0.9823], ["O", 0.1254, 0.8235, 0.9085], ["O", 0.6301, 0.5865, 0.9762], ["Y", 0.5253, 0.3753, 0.7748], ["O", 0.8062, 0.3999, 0.9558], ["O", 0.2062, 0.8248, 0.6331], ["Y", 0.9164, 0.6971, 0.6337], ["O", 0.3559, 0.4195, 0.7446], ["O", 0.9814, 0.8196, 0.6865], ["O", 0.7594, 0.6973, 0.4908], ["O", 0.5959, 0.5978, 0.6996], ["O", 0.8684, 0.0465, 0.8097], ["O", 0.565, 0.7948, 0.943], ["Y", 0.07, 0.4567, 0.5742], ["Y", 0.4446, 0.4685, 0.6815], ["O", 0.3238, 0.9256, 0.9572], ["O", 0.1312, 0.6532, 0.4596], ["Y", 0.6298, 0.6885, 0.7592], ["O", 0.9543, 0.6084, 0.5477], ["O", 0.6336, 0.116, 0.8858], ["O", 0.8968, 0.8703, 0.4618], ["O", 0.9295, 0.8592, 0.5804], ["O", 0.504, 0.3073, 0.5447], ["O", 0.3028, 0.8541, 0.4643], ["O", 0.9998, 0.4218, 0.4814], ["O", 0.1767, 0.7737, 0.7452], ["O", 0.7929, 0.8045, 0.7506], ["O", 0.3771, 0.1239, 0.9109], ["Y", 0.4558, 0.9304, 0.5879], ["Sm", 0.942, 0.2281, 0.5015], ["O", 0.3173, 0.4122, 0.9696], ["Y", 0.3239, 0.3551, 0.5282], ["O", 0.654, 0.5406, 0.5473], ["Y", 0.7617, 0.4706, 0.6897], ["O", 0.3615, 0.3717, 0.8845], ["O", 0.0954, 0.5307, 0.752], ["O", 0.8593, 0.0963, 0.6457], ["Sm", 0.2956, 0.214, 0.7361], ["O", 0.5422, 0.3, 0.9458], ["O", 0.473, 0.011, 0.5057], ["O", 0.5931, 0.5574, 0.8865]]}, "definitions": "The barrier for holes is the channel's valence edge less the insulator's, and that for electrons is the insulator's conduction edge less the channel's. By our own rule, the glass's valence edge passes over one filled level for every 20 anions, which in oxides usually puts it 0.2 to 0.7 eV under the highest, and with nitrogen can put it further. Its conduction edge passes over up to as many empty levels that are spread over fewer than ten atoms.", "run_times": ["r²SCAN and HSE06 on the channel's crystal in our DFT code (8 atoms): 46 s on 16 vCPUs (Intel Xeon).", "melt, quench and vibrations of the glass with PET-MAD, 6 runs (100 atoms): 1,070 to 2,047 s each on 4 vCPUs (AMD EPYC, Intel Xeon).", "r²SCAN relaxation of the glass in our DFT code, 6 runs (100 atoms): 304 to 587 s each on 16 vCPUs (AMD EPYC, Intel Xeon).", "levels of the glass in our DFT code, once with HSE06 and twice with dielectric-dependent PBE0, 6 runs (100 atoms): 270 to 549 s each on 16 vCPUs (AMD EPYC, Intel Xeon).", "melt and quench of the insulator on the channel with PET-MAD, 10 runs (225 atoms): 669 to 1,077 s each on 16 vCPUs (AMD EPYC, Intel Xeon).", "r²SCAN relaxation of the stack in our DFT code, 10 runs (225 atoms): 293 to 759 s each on 16 vCPUs (AMD EPYC, Intel Xeon)."]}